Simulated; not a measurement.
{"formula": "Cu2ZnO4", "space_group": "R3m", "property": "lattice thermal conductivity", "of": {"temperature_K": 600}, "method": {"name": "the phonons' Boltzmann equation with three-phonon, four-phonon and isotope scattering but none by electrons or spins, and wave-like tunnelling between branches, on forces from r²SCAN", "program": "The DFT code, phono3py 4.13 and FourPhonon 1.3, with our own scripts for the force constants", "known_error": "In our test on six metals, against the lattice's part in published calculations that have the electrons' scattering, three came within 15% and three were about 2 to 4 times too high, and four carbides and nitrides that we checked for their high values were 4 to 9 times too high."}, "notes": ["The crystal is taken as perfectly ordered, and any mixing of its elements on one kind of site, as in a solid solution, would usually lower the conductivity, and greatly if their masses differ widely.", "The conductivity is a mean over directions, for the perfect lattice as it is at 0 K, whether or not that survives to this temperature.", "The force constants were fitted to the forces in 50 randomly displaced supercells, without the long-range forces of Born charges, which need a gap.", "The forces are those of the antiferromagnetic state that was calculated, at 0 K. Heat that the spins carry is left out, and so is their scattering of phonons. That scattering would lower the lattice's part, above all where the spins are disordered.", "In r²SCAN the crystal has no gap, or one of under 0.1 eV. Heat that electrons carry, which is most of a good metal's, is left out, and so is their scattering of phonons. In our test, InAs, InSb and black phosphorus, whose calculated gaps are under 0.1 eV, came within 13% of their measured conductivities. Cu, TiC and θ-TaN came within 15% of the lattice's part in published calculations that have that scattering, but W was 4 times as high. Al was about 2 to 3.5 times as high as published even without it. TiN, HfN, TaC and NbC, which were checked for their high values, were 4 to 9 times as high as published lattice parts.", "The strongest bonds set the cubic forces' share, which says little of a loosely held atom.", "The carriers' medians are weighted by the heat that each mode carries, and that of the free path needn't be the product of the other two. These medians follow whichever modes still carry the heat, so more scattering can raise them.", "Branches are counted from the lowest at each wavevector.", "The phonons' mesh has 729 wavevectors, and a listed mode's share of the heat is that of all its equivalent wavevectors together. The modes nearest Γ also stand for the longer waves that the mesh misses, so their shares, and those of the lowest frequencies, depend on the mesh.", "Tunnelling between branches is in the conductivity, and is left out of the shares of the heat and of the medians.", "An element's sites are numbered in the order in which the structure lists them.", "The heat capacity and the diffusivity too are the vibrations' alone.", "The supercells' electrons are smeared by 0.2 eV, which weakens any anomaly that comes from the Fermi surface.", "Wavevectors q are in the reciprocal axes of the conventional cell.", "The remaining notes are on the crystal's structure and ground state.", "Without a U, r²SCAN can turn an insulating oxide or halide with moments into a metal.", "r²SCAN can give a metal moments that are too large, or that the real one lacks, and can choose the wrong order."], "caution": "Some of these results are doubtful; see the notes after them.", "values": {"conductivity_W_per_m_K": 7.7, "conductivity_by_axis_W_per_m_K": {"a": 7.9, "b": 7.9, "c": 7.3}, "isotopically_pure_conductivity_W_per_m_K": 7.8, "conductivity_in_100_nm_grains_W_per_m_K": 5.1, "conductivity_by_axis_within_one_100_nm_grain_W_per_m_K": {"a": 5.2, "b": 5.2, "c": 4.8}, "frequency_below_which_heat_is_carried_in_100_nm_grains_cm-1": {"50%": 83, "90%": 221}, "percent_of_heat_by_the_lowest_three_branches_in_100_nm_grains": 77, "lattice_thermal_diffusivity_mm2_per_s": 2.0, "isochoric_heat_capacity_MJ_per_m3_K": 3.84, "heat_carriers": {"median_free_path_nm": 44, "median_speed_km_per_s": 3.2, "median_lifetime_ps": 11, "percent_of_heat_capacity_that_carries_half_the_heat": 0.58}, "frequency_below_which_heat_is_carried_cm-1": {"50%": 65, "90%": 186}, "percent_of_heat_by_frequency_cm-1": {"0 to 50": 38, "50 to 100": 39, "100 to 150": 11, "150 to 200": 4, "200 to 250": 3, "250 to 300": 1, "over 300": 4}, "percent_of_heat_by_branch": {"1": 26, "2": 37, "3": 23, "4": 1, "5": 1, "6": 0, "7 to 42": 12}, "modes_that_carry_the_most_heat": [{"branch": 3, "at": "q = (1/9, 0, 0)", "equivalent_wavevectors": 6, "frequency_cm-1": 49, "speed_km_per_s": 6.6, "lifetime_ps": 26, "percent_of_heat": 6.6}, {"branch": 2, "at": "q = (1/9, 0, 0)", "equivalent_wavevectors": 6, "frequency_cm-1": 24, "speed_km_per_s": 3.4, "lifetime_ps": 84, "percent_of_heat": 5.5}, {"branch": 2, "at": "q = (0, 1/9, 1/3)", "equivalent_wavevectors": 6, "frequency_cm-1": 37, "speed_km_per_s": 3.6, "lifetime_ps": 49, "percent_of_heat": 3.3}, {"branch": 2, "at": "q = (1/9, 0, 1/3)", "equivalent_wavevectors": 6, "frequency_cm-1": 37, "speed_km_per_s": 3.5, "lifetime_ps": 47, "percent_of_heat": 3.2}, {"branch": 1, "at": "q = (1/9, 0, 0)", "equivalent_wavevectors": 6, "frequency_cm-1": 20, "speed_km_per_s": 2.9, "lifetime_ps": 64, "percent_of_heat": 3.0}, {"branch": 1, "at": "q = (0, 1/9, 1/3)", "equivalent_wavevectors": 6, "frequency_cm-1": 36, "speed_km_per_s": 3.4, "lifetime_ps": 45, "percent_of_heat": 2.7}, {"branch": 3, "at": "q = (0, 0, 1/3)", "equivalent_wavevectors": 2, "frequency_cm-1": 52, "speed_km_per_s": 6.7, "lifetime_ps": 25, "percent_of_heat": 2.5}, {"branch": 3, "at": "q = (0, 1/9, 1/3)", "equivalent_wavevectors": 6, "frequency_cm-1": 65, "speed_km_per_s": 6.0, "lifetime_ps": 12, "percent_of_heat": 2.4}], "heat_capacity_weighted_anharmonic_linewidth_percent_of_frequency": 3.1, "cubic_forces_at_classical_thermal_displacements_percent_of_harmonic": 27, "four_phonon_percent_of_heat_carrying_phonons_scattering": 9, "tunnelling_percent_of_conductivity": 8}, "structure": {"cell": {"a": 5.829, "c": 14.469}, "sites": [["Cu", "3a", 0, 0, 0], ["Cu", "9b", 0.1672, 0.8328, 0.2093], ["Zn", "3a", 0, 0, 0.3772], ["Zn", "3a", 0, 0, 0.7535], ["O", "3a", 0, 0, 0.136], ["O", "3a", 0, 0, 0.6165], ["O", "9b", 0.1544, 0.8456, 0.4664], ["O", "9b", 0.1773, 0.8227, 0.9539]], "relaxed_in": "r²SCAN", "starting_structure": "a calculated one from the Materials Project"}, "ground_state": {"method": "r²SCAN", "program": "dft", "energy_above_hull_meV_per_atom": 85, "magnetic_order": "antiferromagnetic"}, "notes_on_the_results": {"notes": ["Its phonons live so long that scattering by electrons, which is left out, may well dominate. So the conductivity may be several times too high, and fall too fast with temperature.", "The conductivity would be 10% higher without four-phonon scattering, and unchanged in the relaxation-time approximation.", "Our own correction for the longest sound waves, which phono3py's mesh samples poorly, gives 14% of the conductivity.", "The grains' walls are taken to scatter every phonon. The conductivity in grains includes 0.61 W/(m K) of tunnelling, which was calculated again with the walls' scattering added to the modes' widths. The values by axis within one grain include tunnelling.", "Tunnelling isn't calculated again for the mean values without four-phonon scattering and with one isotope of each element, but is held at 0.61 W/(m K).", "By the fitted force constants, the lowest optical mode at Γ is 143 cm⁻¹, with 54% of its kinetic energy on Zn (54% on Zn1), 34% on Cu (33% on Cu2) and 11% on O; and the lowest mode of the waves that double the cell, at q = (0, 0, 3/2), is 76 cm⁻¹, moving the atoms mostly perpendicular to c, with 62% of its kinetic energy on Cu (52% on Cu2 and 11% on Cu1), 26% on O and 12% on Zn (12% on Zn2). A mode can be low because its atoms are heavy, so these shares needn't show which atom is held most loosely.", "A separate calculation of its harmonic spectrum, by frozen waves, found no imaginary mode at its own wavevectors.", "The remaining notes are on the crystal's structure and ground state.", "The crystal lies 85 meV per atom above another structure of this formula, one from the Materials Project in space group Fd-3m."]}, "run_times": {"this_property": ["Drawing of randomly displaced supercells: 2 s on 4 vCPUs (AMD EPYC).", "r²SCAN single point, 54 runs (spin-polarised): from 90 s (84 atoms, 3×3×3 k-mesh) to 13 min (140 atoms, 18 k-points) on 16 vCPUs, summing to 5.1 h.", "phono3py and FourPhonon, phonon Boltzmann transport with three-phonon scattering and randomly sampled four-phonon processes, after a fit of force constants to given forces (14 atoms, 729 three-phonon q-points): 6.5 min on 16 vCPUs (AMD EPYC).", "Together these used 84 vCPU-hours."]}}